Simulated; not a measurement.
{"series": "H replaced by Br, on 4H-SiC(000-1), with one H on each top C atom", "what_changes": "the coverage", "about": "These values are gathered from the members' own records, and the series may have further members that aren't given here. A pair of members is compared in the methods that have both. The methods disagree on it if two put it in opposite orders, each by more than any stated margin, and it's otherwise too close to tell if one is within that margin. Signs are counted likewise. A percentage is null where the mean size is within the margin. Agreement between methods doesn't show that they're right.", "quantities": [{"quantity": "the mean energy of H(surface) + HBr(g) → Br(surface) + H₂(g), in eV", "methods_and_checks": ["r²SCAN+rVV10, on the lowest structures that a search on learned potentials and DFT's relaxations found. A mean or a change counts from the starting surface. RPBE, rev-vdW-DF2 and HSE06 are single points on the r²SCAN+rVV10 structures and lattice, and of those only rev-vdW-DF2 has dispersion. The cell keeps the untreated lattice, so a modified layer can be strained. Energies have no zero-point, thermal or spin–orbit terms, and none is a barrier. Against measurements, r²SCAN+rVV10 overbound atoms on metals by a mean 12% of their bonds (28% for halogens), where RPBE erred by 5%, and its shifts of levels were off by 38%. Both missed our marks. No binding energy was checked on a semiconductor."], "members": [{"member": "1.0 per nm², or 1/12 for each (1×1) cell of the unreconstructed face", "note": "The added atoms lie on the surface, and break none of its back bonds.", "r²SCAN+rVV10": 0.47, "RPBE": 0.81, "rev-vdW-DF2": 0.39, "HSE06": 0.77}, {"member": "3.1 per nm², or 1/4 for each (1×1) cell of the unreconstructed face", "note": "The added atoms lie on the surface, and break none of its back bonds.", "r²SCAN+rVV10": 0.51, "RPBE": 0.85, "rev-vdW-DF2": 0.42, "HSE06": 0.81}, {"member": "6.1 per nm², or 1/2 for each (1×1) cell of the unreconstructed face", "note": "The added atoms lie on the surface, and break none of its back bonds.", "r²SCAN+rVV10": 0.81, "RPBE": 1.19, "rev-vdW-DF2": 0.7, "HSE06": 1.12}, {"member": "9.2 per nm², or 3/4 for each (1×1) cell of the unreconstructed face", "note": "Back bonds broken in the cell, besides those of the atoms that were exchanged: 27. Added atoms that lie beneath a neighbour: 0. Atoms other than H, N, O, S and halogens that lie over 1.2 Å from the starting places that they best match: 12 C (up to 2.0 Å) and 12 Si (up to 1.8 Å). With so many moved, another matching of the atoms could give far fewer broken and new bonds. New bonds among the surface's own atoms: 12 C–C and 15 C–Si.", "r²SCAN+rVV10": 1.32, "RPBE": 1.74, "rev-vdW-DF2": 1.15, "HSE06": 1.61}, {"member": "12.2 per nm², or 1 for each (1×1) cell of the unreconstructed face", "note": "Back bonds broken in the cell, besides those of the atoms that were exchanged: 12. Added atoms that lie beneath a neighbour: 0. Atoms other than H, N, O, S and halogens that lie over 1.2 Å from the starting places that they best match: 12 C (up to 2.0 Å) and 12 Si (up to 1.8 Å). With so many moved, another matching of the atoms could give far fewer broken and new bonds. New bonds among the surface's own atoms: 12 C–C.", "r²SCAN+rVV10": 1.36, "RPBE": 1.85, "rev-vdW-DF2": 1.23, "HSE06": 1.65}], "agreement": {"margin": 0.03, "all methods": {"on_each_member's_sign": {"agree": 5, "disagree": 0}, "on_each_pair's_order": {"agree": 9, "disagree": 0, "too_close_to_tell": 1}}, "RPBE against r²SCAN+rVV10": {"on_each_member's_sign": {"agree": 5, "disagree": 0}, "on_each_pair's_order": {"agree": 10, "disagree": 0}, "mean_difference": 0.394, "mean_absolute_difference_as_percent_of_the_mean_size": 44.1, "mean_absolute_difference_in_changes_between_members_as_percent_of_their_mean_size": 14.7}, "rev-vdW-DF2 against r²SCAN+rVV10": {"on_each_member's_sign": {"agree": 5, "disagree": 0}, "on_each_pair's_order": {"agree": 9, "disagree": 0, "too_close_to_tell": 1}, "mean_difference": -0.116, "mean_absolute_difference_as_percent_of_the_mean_size": 13.0, "mean_absolute_difference_in_changes_between_members_as_percent_of_their_mean_size": 8.5}, "HSE06 against r²SCAN+rVV10": {"on_each_member's_sign": {"agree": 5, "disagree": 0}, "on_each_pair's_order": {"agree": 10, "disagree": 0}, "mean_difference": 0.298, "mean_absolute_difference_as_percent_of_the_mean_size": 33.3, "mean_absolute_difference_in_changes_between_members_as_percent_of_their_mean_size": 1.9}}}, {"quantity": "the rise of the vacuum level over the slab's inside, in eV", "methods_and_checks": [{"for": ["1.0 per nm², or 1/12 for each (1×1) cell of the unreconstructed face", "3.1 per nm², or 1/4 for each (1×1) cell of the unreconstructed face", "6.1 per nm², or 1/2 for each (1×1) cell of the unreconstructed face"], "about": "r²SCAN+rVV10, on the lowest structures that a search on learned potentials and DFT's relaxations found. A mean or a change counts from the starting surface. RPBE, rev-vdW-DF2 and HSE06 are single points on the r²SCAN+rVV10 structures and lattice, and of those only rev-vdW-DF2 has dispersion. The cell keeps the untreated lattice, so a modified layer can be strained. Energies have no zero-point, thermal or spin–orbit terms, and none is a barrier. Against measurements, r²SCAN+rVV10 overbound atoms on metals by a mean 12% of their bonds (28% for halogens), where RPBE erred by 5%, and its shifts of levels were off by 38%. Both missed our marks. No binding energy was checked on a semiconductor."}, {"for": ["9.2 per nm², or 3/4 for each (1×1) cell of the unreconstructed face", "12.2 per nm², or 1 for each (1×1) cell of the unreconstructed face"], "about": "r²SCAN+rVV10, on the lowest structures that a search on learned potentials and DFT's relaxations found. A mean or a change counts from the starting surface. RPBE, rev-vdW-DF2 and HSE06 are single points on the r²SCAN+rVV10 structures and lattice, and of those only rev-vdW-DF2 has dispersion. The cell keeps the untreated lattice, so a modified layer can be strained. Energies have no zero-point, thermal or spin–orbit terms, and none is a barrier. Against measurements, r²SCAN+rVV10 overbound atoms on metals by a mean 12% of their bonds (28% for halogens), where RPBE erred by 5%, and its shifts of levels were off by 38%. Both missed our marks. No binding energy was checked on a semiconductor. A rebuilt layer's shift of levels depends on the structure that its search ended in, which all the methods share. In 76 such layers a second search moved it by a mean 22% (0.24 eV) in r²SCAN+rVV10, and by up to 2 eV, with a change of sign. It moved 78 plain overlayers' shifts by a mean 4%, and seven of those by 0.05 to 0.5 eV."}], "members": [{"member": "1.0 per nm², or 1/12 for each (1×1) cell of the unreconstructed face", "r²SCAN+rVV10": 0.47, "RPBE": 0.45, "rev-vdW-DF2": 0.43, "HSE06": 0.47}, {"member": "3.1 per nm², or 1/4 for each (1×1) cell of the unreconstructed face", "r²SCAN+rVV10": 1.18, "RPBE": 1.12, "rev-vdW-DF2": 1.09, "HSE06": 1.18}, {"member": "6.1 per nm², or 1/2 for each (1×1) cell of the unreconstructed face", "r²SCAN+rVV10": 1.68, "RPBE": 1.56, "rev-vdW-DF2": 1.53, "HSE06": 1.67}, {"member": "9.2 per nm², or 3/4 for each (1×1) cell of the unreconstructed face", "r²SCAN+rVV10": 2.4, "RPBE": 2.24, "rev-vdW-DF2": 2.21, "HSE06": 2.44}, {"member": "12.2 per nm², or 1 for each (1×1) cell of the unreconstructed face", "r²SCAN+rVV10": 2.33, "RPBE": 2.15, "rev-vdW-DF2": 2.15, "HSE06": 2.37}], "agreement": {"margin": 0.03, "all methods": {"on_each_member's_sign": {"agree": 5, "disagree": 0}, "on_each_pair's_order": {"agree": 10, "disagree": 0}}, "RPBE against r²SCAN+rVV10": {"on_each_member's_sign": {"agree": 5, "disagree": 0}, "on_each_pair's_order": {"agree": 10, "disagree": 0}, "mean_difference": -0.108, "mean_absolute_difference_as_percent_of_the_mean_size": 6.7, "mean_absolute_difference_in_changes_between_members_as_percent_of_their_mean_size": 8.4}, "rev-vdW-DF2 against r²SCAN+rVV10": {"on_each_member's_sign": {"agree": 5, "disagree": 0}, "on_each_pair's_order": {"agree": 10, "disagree": 0}, "mean_difference": -0.13, "mean_absolute_difference_as_percent_of_the_mean_size": 8.1, "mean_absolute_difference_in_changes_between_members_as_percent_of_their_mean_size": 7.8}, "HSE06 against r²SCAN+rVV10": {"on_each_member's_sign": {"agree": 5, "disagree": 0}, "on_each_pair's_order": {"agree": 10, "disagree": 0}, "mean_difference": 0.014, "mean_absolute_difference_as_percent_of_the_mean_size": 1.1, "mean_absolute_difference_in_changes_between_members_as_percent_of_their_mean_size": 2.8}}}, {"quantity": "the energy to take off SiBr₄(g), in eV", "methods_and_checks": ["r²SCAN+rVV10. Each value is one local removal from the lowest structure that a search found, with ligands from within 5 Å. What stays behind was only relaxed, so a value is an upper bound, and can jump by several eV between members with the atom that was within reach and how well its hole heals. All the methods share those structures, so their agreement doesn't make such a jump a trend in etching. None has been checked against a measurement. RPBE, rev-vdW-DF2 and HSE06 are single points on the r²SCAN+rVV10 structures and lattice, and of those only rev-vdW-DF2 has dispersion. The cell keeps the untreated lattice, so a modified layer can be strained. Energies have no zero-point, thermal or spin–orbit terms, and none is a barrier."], "members": [{"member": "6.1 per nm², or 1/2 for each (1×1) cell of the unreconstructed face", "note": "Bonds cut: 4 C–Si and 4 C–Br. It had none of its 4 ligands, and took 4 from other atoms.", "r²SCAN+rVV10": 4.05, "RPBE": 1.28, "rev-vdW-DF2": 3.94, "HSE06": 3.26}, {"member": "9.2 per nm², or 3/4 for each (1×1) cell of the unreconstructed face", "note": "Bonds cut: 3 Si–Br and 3 C–Si. It had 1 of its 4 ligands, and took 3 from other atoms. Its own record lists a doubt.", "r²SCAN+rVV10": 4.26, "RPBE": 0.88, "rev-vdW-DF2": 4.1, "HSE06": 3.58}, {"member": "12.2 per nm², or 1 for each (1×1) cell of the unreconstructed face", "note": "Bonds cut: 3 Si–Br and 3 C–Si. It had 1 of its 4 ligands, and took 3 from other atoms.", "r²SCAN+rVV10": -0.32, "RPBE": -4.29, "rev-vdW-DF2": -0.59, "HSE06": -1.04}], "agreement": {"margin": 0.03, "all methods": {"on_each_member's_sign": {"agree": 3, "disagree": 0}, "on_each_pair's_order": {"agree": 2, "disagree": 1}}, "RPBE against r²SCAN+rVV10": {"on_each_member's_sign": {"agree": 3, "disagree": 0}, "on_each_pair's_order": {"agree": 2, "disagree": 1}, "mean_difference": -3.37, "mean_absolute_difference_as_percent_of_the_mean_size": 117.3, "mean_absolute_difference_in_changes_between_members_as_percent_of_their_mean_size": 26.2}, "rev-vdW-DF2 against r²SCAN+rVV10": {"on_each_member's_sign": {"agree": 3, "disagree": 0}, "on_each_pair's_order": {"agree": 3, "disagree": 0}, "mean_difference": -0.18, "mean_absolute_difference_as_percent_of_the_mean_size": 6.3, "mean_absolute_difference_in_changes_between_members_as_percent_of_their_mean_size": 3.5}, "HSE06 against r²SCAN+rVV10": {"on_each_member's_sign": {"agree": 3, "disagree": 0}, "on_each_pair's_order": {"agree": 3, "disagree": 0}, "mean_difference": -0.73, "mean_absolute_difference_as_percent_of_the_mean_size": 25.4, "mean_absolute_difference_in_changes_between_members_as_percent_of_their_mean_size": 2.4}}}, {"quantity": "the energy to take off SiBr(g), in eV", "methods_and_checks": ["r²SCAN+rVV10. Each value is one local removal from the lowest structure that a search found, with ligands from within 5 Å. What stays behind was only relaxed, so a value is an upper bound, and can jump by several eV between members with the atom that was within reach and how well its hole heals. All the methods share those structures, so their agreement doesn't make such a jump a trend in etching. None has been checked against a measurement. RPBE, rev-vdW-DF2 and HSE06 are single points on the r²SCAN+rVV10 structures and lattice, and of those only rev-vdW-DF2 has dispersion. The cell keeps the untreated lattice, so a modified layer can be strained. Energies have no zero-point, thermal or spin–orbit terms, and none is a barrier."], "members": [{"member": "9.2 per nm², or 3/4 for each (1×1) cell of the unreconstructed face", "note": "Bonds cut: 3 C–Si, 1 Si–H and 1 Si–Br. It had none of its 1 ligand, and took 1 from other atoms.", "r²SCAN+rVV10": 4.53, "RPBE": 2.56, "rev-vdW-DF2": 4.15, "HSE06": 4.15}, {"member": "12.2 per nm², or 1 for each (1×1) cell of the unreconstructed face", "note": "Bonds cut: 3 C–Si. It had 1 of its 1 ligand already.", "r²SCAN+rVV10": 4.99, "RPBE": 3.02, "rev-vdW-DF2": 4.63, "HSE06": 4.72}], "agreement": {"margin": 0.03, "all methods": {"on_each_member's_sign": {"agree": 2, "disagree": 0}, "on_each_pair's_order": {"agree": 1, "disagree": 0}}, "RPBE against r²SCAN+rVV10": {"on_each_member's_sign": {"agree": 2, "disagree": 0}, "on_each_pair's_order": {"agree": 1, "disagree": 0}, "mean_difference": -1.97, "mean_absolute_difference_as_percent_of_the_mean_size": 41.4, "mean_absolute_difference_in_changes_between_members_as_percent_of_their_mean_size": 0.0}, "rev-vdW-DF2 against r²SCAN+rVV10": {"on_each_member's_sign": {"agree": 2, "disagree": 0}, "on_each_pair's_order": {"agree": 1, "disagree": 0}, "mean_difference": -0.37, "mean_absolute_difference_as_percent_of_the_mean_size": 7.8, "mean_absolute_difference_in_changes_between_members_as_percent_of_their_mean_size": 4.3}, "HSE06 against r²SCAN+rVV10": {"on_each_member's_sign": {"agree": 2, "disagree": 0}, "on_each_pair's_order": {"agree": 1, "disagree": 0}, "mean_difference": -0.325, "mean_absolute_difference_as_percent_of_the_mean_size": 6.8, "mean_absolute_difference_in_changes_between_members_as_percent_of_their_mean_size": 23.9}}}, {"quantity": "the energy to take off CBr₄(g), in eV", "methods_and_checks": ["r²SCAN+rVV10. Each value is one local removal from the lowest structure that a search found, with ligands from within 5 Å. What stays behind was only relaxed, so a value is an upper bound, and can jump by several eV between members with the atom that was within reach and how well its hole heals. All the methods share those structures, so their agreement doesn't make such a jump a trend in etching. None has been checked against a measurement. RPBE, rev-vdW-DF2 and HSE06 are single points on the r²SCAN+rVV10 structures and lattice, and of those only rev-vdW-DF2 has dispersion. The cell keeps the untreated lattice, so a modified layer can be strained. Energies have no zero-point, thermal or spin–orbit terms, and none is a barrier."], "members": [{"member": "9.2 per nm², or 3/4 for each (1×1) cell of the unreconstructed face", "note": "Bonds cut: 3 C–Si, 1 C–C and 4 Si–Br. It had none of its 4 ligands, and took 4 from other atoms.", "r²SCAN+rVV10": 8.84, "RPBE": 4.97, "rev-vdW-DF2": 7.82, "HSE06": 7.89}, {"member": "12.2 per nm², or 1 for each (1×1) cell of the unreconstructed face", "note": "Bonds cut: 4 Si–Br, 3 C–Si and 1 C–C. It had none of its 4 ligands, and took 4 from other atoms.", "r²SCAN+rVV10": 4.13, "RPBE": -0.28, "rev-vdW-DF2": 3.12, "HSE06": 3.28}], "agreement": {"margin": 0.03, "all methods": {"on_each_member's_sign": {"agree": 1, "disagree": 1}, "on_each_pair's_order": {"agree": 1, "disagree": 0}}, "RPBE against r²SCAN+rVV10": {"on_each_member's_sign": {"agree": 1, "disagree": 1}, "on_each_pair's_order": {"agree": 1, "disagree": 0}, "mean_difference": -4.14, "mean_absolute_difference_as_percent_of_the_mean_size": 63.8, "mean_absolute_difference_in_changes_between_members_as_percent_of_their_mean_size": 11.5}, "rev-vdW-DF2 against r²SCAN+rVV10": {"on_each_member's_sign": {"agree": 2, "disagree": 0}, "on_each_pair's_order": {"agree": 1, "disagree": 0}, "mean_difference": -1.01, "mean_absolute_difference_as_percent_of_the_mean_size": 15.7, "mean_absolute_difference_in_changes_between_members_as_percent_of_their_mean_size": 0.2}, "HSE06 against r²SCAN+rVV10": {"on_each_member's_sign": {"agree": 2, "disagree": 0}, "on_each_pair's_order": {"agree": 1, "disagree": 0}, "mean_difference": -0.9, "mean_absolute_difference_as_percent_of_the_mean_size": 13.9, "mean_absolute_difference_in_changes_between_members_as_percent_of_their_mean_size": 2.1}}}]}